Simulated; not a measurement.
{"formula": "Li2CePN", "space_group": "I4/mcm", "property": "band gap", "method": {"name": "HSE06, without phonons or spin–orbit coupling, but for the values that name the coupling", "program": "dft", "known_error": "In our three tests on gaps that end in an empty f level, HSE06 without spin–orbit coupling lay 0 to 1.1 eV above the measured optical gap."}, "notes": ["Coordinates of k are in the reciprocal axes of the conventional cell."], "values": {"band_gap_eV": 0.77, "gap_type": "indirect", "valence_top_at": "zone-boundary point k = (0.5, 0.5, 0)", "conduction_bottom_at": "Γ", "least_direct_gap_eV": 0.82, "least_direct_gap_at": "Γ", "band_gap_with_spin_orbit_eV": 0.75}, "structure": {"cell": {"a": 5.923, "c": 8.881}, "sites": [["Li", "8h", 0.1667, 0.6667, 0], ["Ce", "4a", 0, 0, 0.25], ["P", "4b", 0, 0.5, 0.25], ["N", "4c", 0, 0, 0]], "relaxed_in": "r²SCAN", "starting_structure": "a calculated one from the Alexandria database"}, "ground_state": {"method": "r²SCAN", "program": "dft", "energy_above_hull_meV_per_atom": 51, "band_gap_eV": 0.54, "magnetic_order": "none"}, "notes_on_the_results": {"notes": ["The gap with spin–orbit coupling is HSE06's, less the 0.02 eV that the coupling takes from the gap in r²SCAN on this structure."]}, "run_times": {"this_property": ["HSE06 single point with band energies (10 atoms, 5×5×5 k-mesh, bands at 6 k-points): 78 s on 16 vCPUs (Intel Xeon).", "HSE06 single point (10 atoms, 5×5×5 k-mesh): 19 s on 16 vCPUs (Intel Xeon).", "r²SCAN+SOC single point with band energies (10 atoms, 5×5×5 k-mesh, with a search for the band edges over many further k-points): 11 s on 16 vCPUs (Intel Xeon).", "Together these used 29 vCPU-minutes.", "Of these, the runs added for a study of the band edges with spin–orbit coupling (methods run: r²SCAN+SOC) used 2.9 vCPU-minutes.", "A calculation may also rest on runs that weren't added for it."]}}